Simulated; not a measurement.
{"formula": "ZrCu2Al2", "space_group": "P4/nmm", "property": "electric field gradients and quadrupole couplings", "method": {"name": "r²SCAN", "program": "dft", "known_error": "In our tests on 74 crystals, 83 quadrupole couplings of various elements lay typically 10% from the measured ones, and within 25% four times in five, though small ones can be far off."}, "notes": ["The gradients are for atoms at rest. Vzz is the tensor's principal value of largest size. A coupling is the size of eQVzz/h, for the isotope's tabulated quadrupole moment Q (Stone, IAEA, INDC(NDS)-0833, 2021). A site's number counts its element's sites in the structure's order."], "caution": "Some of these results are doubtful; see the notes after them.", "values": {"sites": {"Zr": {"Vzz_1e21_V_per_m2": 4.55, "asymmetry": 0.0, "isotope": "91Zr", "quadrupole_coupling_size_MHz": 19.4, "highest_NQR_line_MHz": 5.81}, "Cu1": {"Vzz_1e21_V_per_m2": -1.61, "asymmetry": 0.0, "Vzz_axis": "along c", "isotope": "63Cu", "quadrupole_coupling_size_MHz": 8.59, "highest_NQR_line_MHz": 4.29}, "Cu2": {"Vzz_1e21_V_per_m2": 3.33, "asymmetry": 0.0, "Vzz_axis": "along c (towards a neighbouring Al)", "isotope": "63Cu", "quadrupole_coupling_size_MHz": 17.7, "highest_NQR_line_MHz": 8.85}, "Al1": {"Vzz_1e21_V_per_m2": -0.65, "asymmetry": 0.0, "isotope": "27Al", "quadrupole_coupling_size_MHz": 2.29, "highest_NQR_line_MHz": 0.687}, "Al2": {"Vzz_1e21_V_per_m2": 0.2, "asymmetry": 0.0, "isotope": "27Al", "quadrupole_coupling_size_MHz": 0.695, "highest_NQR_line_MHz": 0.209}}}, "structure": {"origin_choice": 2, "cell": {"a": 3.938, "c": 10.01}, "sites": [["Zr", "2c", 0.25, 0.25, 0.2505], ["Cu", "2a", 0.75, 0.25, 0], ["Cu", "2c", 0.25, 0.25, 0.6384], ["Al", "2b", 0.75, 0.25, 0.5], ["Al", "2c", 0.25, 0.25, 0.8661]], "relaxed_in": "r²SCAN", "starting_structure": "a calculated one from the Alexandria database"}, "ground_state": {"method": "r²SCAN", "program": "dft", "energy_above_hull_meV_per_atom": 78, "magnetic_order": "none"}, "notes_on_the_results": {"notes": ["By Löwdin's projections, Cu1's d orbitals hold 9.70 electrons, and dxy + dx²−y² − (dxz + dyz)/2 − dz² is +0.01, with z along the axis of Vzz; Cu2's d orbitals hold 9.69 electrons, and dxy + dx²−y² − (dxz + dyz)/2 − dz² is +0.01, with z along the axis of Vzz. These counts move charge from anions to cations, so they compare only between sites with like neighbours, and to about 0.03 electron. A positive imbalance makes Vzz more positive, but uneven p orbitals, which aren't counted, often outweigh it.", "At Zr, Al1 and Al2, a coarser mesh of k-points may change the gradient by up to a quarter, or by 0.04 × 10²¹ V/m² where it is small."]}, "run_times": {"this_property": ["r²SCAN single point with electric field gradients, 2 runs (10 atoms): 11 s (1,280 k-points) and 28 s (2,560 k-points) on 16 vCPUs (Intel Xeon).", "r²SCAN single point (10 atoms, 588 k-points): 34 s on 4 vCPUs (Intel Xeon).", "Together these used 13 vCPU-minutes."]}}